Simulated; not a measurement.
{"material": "amorphous SiO₂", "defect": "S in place of Si", "method": "These results are calculated by density functional theory, in the hybrid HSE06 unless a key names another functional. The film is modelled by 6 periodic cells, with no surface, which were chosen from 12 for a low energy, a wide gap and few dangling bonds. First the learned potential PET-MAD-S 1.6 quenched them from the melt at about 80 K/ps, with springs to keep hot anions from pairing. r²SCAN then aged each by keeping whichever of over 100 local disturbances lowered it, and r²SCAN+rVV10 relaxed it to zero stress. Plain r²SCAN then relaxed its atoms once more. Each site is a random Si atom of a cell. The film only relaxes about the defect, and isn't melted or annealed with it, so an impurity that was there during growth may be bonded otherwise. Our plane-wave PAW DFT code relaxed each charge at fixed volume and spin, first in r²SCAN (500 eV) from distorted starts and from the neighbouring charges' structures, and then in HSE06 (450 eV) from the best of those, at the k-point (¼, ¼, ¼), with Γ too for the band edges. Spin–orbit coupling and zero-point motion are left out. Charged cells have Kumagai and Oba's correction, and vertical levels that of Gake et al., both in our own code, with the film's dielectric constants from perturbation theory in r²SCAN, at Γ in one to three of its cells.", "known_error": "In our tests, mostly on vacancies, H and main-group guests in oxides and nitrides, a site's thermodynamic level in HSE06 moved by 0.05 eV in VASP at the same structures (root mean square), by 0.2 in a cell four times as large, and by 0.2 with 60% more starts, which moved a mean of six sites by 0.1. Most hardly moved, and a few by 1 eV or more. Those starts moved HSE06's vertical levels by 0.4 eV, and formation energies in both HSE06 and r²SCAN by 0.2, apart from two sites in Si₃N₄. Where we compared them, HSE06's gaps of such cells lay from about 1.5 eV under measured ones (SiO₂ and AlN) to about 1 over (Nb₂O₅), so whether a level near an edge is in a real film's gap isn't settled.", "check_against_measurements": "In HSE06, eleven vertical levels in amorphous oxides were 0.9 eV from measured absorption, photoemission and detrapping energies (root mean square), which misses our bar of 0.6, though an absorption also has the attraction that these leave out. The error in a change was 1.2 eV, against 2.1 for predicting none. HSE06's thermodynamic levels in two silicate glasses failed against redox potentials in melts: under 80% of pairs were in order, and changes were worse than predicting none. A melt compensates each charge and these cells don't, and the errors follow the defect's charge, by about 1 eV for each unit.", "warnings": ["Some of these results are doubtful; see the notes after them."], "definitions": "A level is the Fermi level at which two relaxed charges are equal in energy, whatever barrier lies between them. A vertical level keeps the atoms of its first charge, and has no attraction between electron and hole. Each method's edges are its own highest filled and lowest empty levels of the same cell with nothing added. They can be tail states, and they and the film's own traps can lie on the miscoordinated atoms that a fast quench leaves. U is the level at which a charge gains an electron less that at which it loses one. It is given only at sites where every carrier is on or beside the defect, and the spin on the S changes in both steps with no bond between anions made or broken, so its mean needn't be the difference of the mean levels. A carrier counts as spread if under about half of it lies in a sphere of 15 atoms' volume. So small a cell can't hold a shallow, hydrogen-like state. A state with no unpaired electron is spin-restricted. Each method has its own state of each charge, which is the lowest that it found, except that one with a spread carrier has to be 0.7 eV lower to count, and one with a carrier trapped elsewhere 0.5 eV. Charges that weren't tried can be lower, as the film itself can trap further carriers. A bond is any contact within 0.45 Å of the covalent radii's sum that no third atom bridges at over 80°. Formation energies have the Fermi level at the method's own valence edge, and exchange atoms with orthorhombic S₈ and Si. They leave out what the glass itself gained, where undoing the defect shows a gain. If the S held all the change, its formal valence would be the charge plus 4. An atom's spin or share is that in its Voronoi cell.", "charges_tried": ["+2", "+1", "0", "−1"], "site": "4 of 6", "place_angstrom": [1.66, 4.98, 10.49], "bonds_of_the_Si_that_was_there_in_r2scan": "O at 1.60, O at 1.61, O at 1.61, O at 1.65 Å", "the_host_cells_atoms_by_number_of_bonds_in_r2scan": {"O": {"2": 72}, "Si": {"4": 36}}, "structure_before_relaxing_made_from_the_r2scan_host": {"lattice_angstrom": [[11.41, 0.223, 0.147], [0.223, 12.046, -0.093], [0.147, -0.094, 12.041]], "positions_angstrom": {"O1": [6.45, 6.72, 9.76], "O2": [2.23, 5.91, 9.3], "O3": [4.02, 2.93, 5.45], "O4": [10.4, 8.56, 7.47], "O5": [5.74, 7.65, 3.22], "O6": [7.11, 5.96, 4.76], "O7": [0.32, 7.21, 5.34], "O8": [8.82, 6.35, 10.98], "O9": [1.37, 2.46, 5.57], "O10": [2.19, 7.84, 0.59], "O11": [10.82, 7.59, 9.81], "O12": [8.54, 3.82, 3.38], "O13": [9.56, 9.75, 0.67], "O14": [0.62, 6.13, 2.06], "O15": [2.11, 3.49, 10.1], "O16": [2.99, 0.72, 0.73], "O17": [9.32, 1.79, 11.4], "O18": [7.53, 3.39, 10.34], "O19": [2.1, 5.39, -0.1], "O20": [8.38, 8.29, 9.2], "O21": [4.98, 0.57, 4.84], "O22": [0.73, 9.84, 1.33], "O23": [10.17, 10.09, 9.67], "O24": [11.16, 5.97, 7.54], "O25": [3.62, 11.52, 2.97], "O26": [10.0, 3.88, 6.52], "O27": [7.49, 8.54, 4.92], "O28": [10.43, 8.42, 2.69], "O29": [8.2, 3.86, 0.78], "O30": [3.13, 5.92, 2.19], "O31": [2.86, -0.24, 10.22], "O32": [2.95, 11.1, 7.57], "O33": [11.42, 5.29, 10.76], "O34": [10.65, 7.32, 0.34], "O35": [8.27, 2.16, 5.46], "O36": [7.47, 8.48, 11.68], "O37": [3.11, 10.21, 0.08], "O38": [9.35, 5.94, 2.15], "O39": [6.85, 1.59, 12.06], "O40": [8.44, 2.44, 8.03], "O41": [0.8, 11.22, 8.96], "O42": [5.89, 10.27, 3.75], "O43": [2.76, 7.3, 4.4], "O44": [5.35, 11.64, 11.32], "O45": [9.19, 6.81, 5.99], "O46": [11.1, 11.71, 11.49], "O47": [2.26, 4.69, 4.49], "O48": [6.73, 4.58, 8.16], "O49": [2.59, 4.38, 7.09], "O50": [1.54, 11.88, 5.49], "O51": [7.61, 9.15, 2.22], "O52": [5.39, 0.44, 1.81], "O53": [3.8, 2.08, 2.99], "O54": [6.28, 2.6, 3.87], "O55": [11.81, 1.99, 10.95], "O56": [10.29, 11.2, 2.79], "O57": [11.46, 3.49, 8.66], "O58": [3.84, 10.42, 5.31], "O59": [6.74, 5.4, 2.25], "O60": [1.11, 9.35, 10.81], "O61": [11.14, 1.33, 4.03], "O62": [2.44, 7.03, 6.97], "O63": [10.72, 1.42, 1.46], "O64": [1.68, 9.3, 5.96], "O65": [4.7, 5.42, 4.09], "O66": [1.8, 1.4, 8.53], "O67": [9.22, 4.8, 8.84], "O68": [4.54, 5.96, 8.07], "O69": [8.6, 1.27, 3.06], "O70": [7.46, 11.13, 0.4], "O71": [6.77, 7.05, 7.12], "O72": [10.57, 1.37, 6.57], "Si73": [7.89, 2.45, 3.93], "Si74": [8.23, 4.77, 2.11], "Si75": [3.82, 0.72, 2.11], "Si76": [6.12, 0.23, 0.39], "Si77": [1.97, 6.35, 1.17], "Si78": [8.0, 2.65, 11.69], "Si79": [2.95, 5.78, 7.85], "Si80": [3.76, 11.54, 11.54], "Si81": [0.41, 1.15, 5.37], "Si82": [2.25, 11.88, 8.77], "Si83": [7.95, 3.77, 8.85], "Si84": [1.83, 7.72, 5.65], "Si85": [2.46, 10.69, 6.08], "Si86": [10.61, 7.2, 6.61], "Si87": [1.05, 2.46, 9.49], "Si88": [10.56, 6.99, 1.92], "Si89": [4.66, 11.19, 4.19], "Si90": [10.52, 4.55, 7.9], "Si91": [2.54, 3.59, 5.66], "Si92": [7.95, 9.63, 0.71], "Si93": [9.93, 8.66, 9.0], "Si94": [10.43, 6.55, 10.97], "Si95": [10.15, 0.79, 2.86], "Si96": [11.5, 10.68, 10.33], "Si97": [10.6, 9.87, 1.92], "Si98": [6.05, 6.09, 3.54], "Si99": [10.74, 1.23, 11.89], "Si100": [1.75, 9.32, 0.18], "Si101": [3.17, 5.84, 3.8], "Si102": [6.7, 8.92, 3.54], "Si103": [7.73, 7.46, 10.43], "Si104": [4.8, 2.09, 4.31], "Si105": [9.32, 2.41, 6.65], "Si106": [7.63, 7.13, 5.74], "Si107": [6.13, 6.09, 8.27], "S108": [1.66, 4.98, 10.49]}}, "gap_in_hse06_ev": 7.47, "gap_in_r2scan_ev": 6.37, "levels": [{"charges": "+2/+1", "above_valence_edge_in_hse06_ev": 2.81, "below_conduction_edge_in_hse06_ev": 4.66, "above_valence_edge_in_r2scan_ev": 1.74}, {"charges": "+1/0", "above_valence_edge_in_hse06_ev": 1.92, "below_conduction_edge_in_hse06_ev": 5.55, "above_valence_edge_in_r2scan_ev": 1.13}, {"charges": "0/−1", "above_valence_edge_in_hse06_ev": 5.6, "below_conduction_edge_in_hse06_ev": 1.87, "above_valence_edge_in_r2scan_ev": 4.61}, {"charges": "+2/0", "above_valence_edge_in_hse06_ev": 2.36, "below_conduction_edge_in_hse06_ev": 5.11, "above_valence_edge_in_r2scan_ev": 1.43}], "vertical_levels": [{"from_charge": "+1", "to_charge": "+2", "above_valence_edge_in_hse06_ev": -1.08, "below_conduction_edge_in_hse06_ev": 8.55, "notes_on_hse06": ["Here it lies within the valence band."]}, {"from_charge": "+1", "to_charge": "0", "above_valence_edge_in_hse06_ev": 4.09, "below_conduction_edge_in_hse06_ev": 3.38}, {"from_charge": "−1", "to_charge": "0", "above_valence_edge_in_hse06_ev": 2.6, "below_conduction_edge_in_hse06_ev": 4.87}], "u_by_charge_in_hse06_ev": {"+1": -0.89, "0": 3.68}, "states_in_hse06": [{"charge": "+2", "unpaired_electrons": 0, "lowest_of_the_charges_tried_at_fermi_levels": "below 2.36 eV", "formation_energy_in_r2scan_ev": 4.98, "correction_included_in_hse06_ev": 1.69, "bonds_of_the_added_S": "O at 1.46, O at 1.47, O at 1.47, O at 1.48 Å", "unpaired_electrons_tried_in_either_method": [0], "starts": {"HSE06": 1, "r²SCAN": 8}, "largest_force_ev_per_angstrom": 0.026, "relaxed_positions_of_atoms_that_moved_over_0.15_angstrom": {"O15": [2.03, 3.66, 10.19], "O19": [2.1, 5.44, -0.26], "O33": [11.59, 5.39, 10.7], "O41": [0.85, 11.38, 8.98], "O66": [1.93, 1.51, 8.66], "Si94": [10.42, 6.72, 10.96]}}, {"charge": "+1", "unpaired_electrons": 1, "carriers": "on or beside the defect", "formation_energy_in_r2scan_ev": 6.72, "correction_included_in_hse06_ev": 0.44, "bonds_of_the_added_S": "O at 1.51, O at 1.52, O at 1.56, O at 1.92 Å", "atoms_with_most_spin": [{"atom": "O33", "spin": 0.44, "from_the_added_atom_angstrom": 1.9, "bonds": "Si at 1.66, S at 1.92 Å"}, {"atom": "S108", "spin": 0.3}, {"atom": "O2", "spin": 0.17, "from_the_added_atom_angstrom": 1.6, "bonds": "S at 1.56, Si at 1.72 Å"}], "other_minima": [{"uncorrected_energy_over_this_in_hse06_ev": -0.43, "unpaired_electrons": 1, "carriers": "some trapped elsewhere in the film"}], "unpaired_electrons_tried_in_either_method": [1], "starts": {"HSE06": 2, "r²SCAN": 12}, "largest_force_ev_per_angstrom": 0.032, "relaxed_positions_of_atoms_that_moved_over_0.15_angstrom": {"O2": [2.7, 5.81, 9.45], "O11": [10.8, 7.43, 9.8], "O14": [0.55, 6.1, 1.92], "O15": [1.97, 3.7, 10.16], "O32": [2.98, 11.26, 7.58], "O33": [11.22, 5.11, 11.02], "O45": [9.25, 6.81, 5.84], "O64": [1.78, 9.29, 6.1], "O66": [1.85, 1.54, 8.69], "O68": [4.65, 6.03, 7.86], "O71": [6.93, 7.06, 7.11], "Si79": [3.09, 5.75, 7.78], "Si87": [0.93, 2.53, 9.54], "S108": [1.66, 5.16, 10.42]}}, {"charge": "0", "unpaired_electrons": 0, "carriers": "on or beside the defect", "lowest_of_the_charges_tried_at_fermi_levels": "above 2.36 eV and below 5.60 eV", "formation_energy_in_r2scan_ev": 7.84, "bonds_of_the_added_S": "O at 1.51, O at 1.56, O at 1.56 Å", "unpaired_electrons_tried_in_either_method": [0, 2], "starts": {"HSE06": 1, "r²SCAN": 20}, "largest_force_ev_per_angstrom": 0.035, "relaxed_positions_of_atoms_that_moved_over_0.15_angstrom": {"O1": [6.37, 6.79, 9.64], "O2": [3.2, 5.61, 9.54], "O5": [5.8, 7.54, 3.05], "O7": [0.54, 7.62, 5.44], "O8": [8.59, 6.21, 10.95], "O11": [10.7, 7.16, 9.68], "O12": [8.65, 3.64, 3.37], "O14": [0.67, 5.98, 1.78], "O15": [1.96, 3.8, 10.37], "O17": [9.11, 1.42, 11.49], "O19": [2.65, 5.42, -0.09], "O21": [5.17, 0.57, 4.73], "O22": [0.65, 9.73, 1.23], "O23": [10.3, 9.86, 9.79], "O24": [11.09, 6.05, 7.2], "O25": [3.5, 11.64, 3.12], "O27": [7.34, 8.6, 4.86], "O28": [10.44, 8.22, 2.5], "O29": [8.22, 3.65, 0.78], "O30": [3.09, 6.21, 2.42], "O31": [2.56, -0.1, 10.38], "O32": [2.87, 11.81, 7.69], "O33": [10.92, 4.67, 10.79], "O34": [10.56, 7.05, 0.13], "O38": [9.43, 5.73, 2.1], "O39": [6.65, 1.61, 12.01], "O42": [5.56, 10.11, 3.71], "O43": [3.04, 7.29, 4.87], "O44": [5.18, 11.71, 11.24], "O45": [9.36, 7.16, 5.57], "O46": [11.27, 11.73, 11.43], "O49": [2.75, 4.31, 7.14], "O50": [1.44, 11.77, 5.54], "O51": [7.49, 9.31, 2.21], "O52": [5.3, 0.3, 1.77], "O55": [11.48, 2.33, 11.33], "O56": [10.29, 11.0, 2.87], "O57": [11.45, 3.83, 8.56], "O58": [3.9, 10.72, 5.58], "O59": [6.82, 5.23, 2.25], "O60": [1.25, 9.37, 10.7], "O62": [2.3, 6.92, 7.36], "O63": [10.59, 1.23, 1.56], "O64": [2.09, 9.37, 6.55], "O66": [1.33, 1.79, 9.09], "O67": [9.11, 4.94, 8.63], "O68": [4.75, 6.11, 7.6], "O69": [8.55, 1.05, 3.2], "O70": [7.33, 11.11, 0.22], "O71": [7.14, 6.98, 7.08], "Si74": [8.3, 4.58, 2.1], "Si76": [5.99, 0.21, 0.31], "Si78": [7.95, 2.51, 11.68], "Si79": [3.22, 5.69, 7.84], "Si80": [3.61, 11.64, 11.59], "Si82": [1.98, 12.31, 8.94], "Si84": [2.03, 7.84, 6.04], "Si85": [2.53, 10.92, 6.38], "Si86": [10.67, 7.42, 6.45], "Si87": [0.48, 3.05, 9.9], "Si88": [10.58, 6.79, 1.71], "Si90": [10.43, 4.7, 7.71], "Si93": [9.96, 8.47, 9.08], "Si94": [10.23, 6.12, 10.85], "Si95": [10.1, 0.59, 2.96], "Si97": [10.54, 9.74, 1.87], "Si99": [10.61, 1.17, 11.99], "Si101": [3.27, 5.92, 4.01], "Si102": [6.56, 8.91, 3.46], "Si106": [7.76, 7.21, 5.6], "Si107": [6.27, 6.12, 8.15], "S108": [2.07, 5.3, 10.57]}}, {"charge": "−1", "unpaired_electrons": 1, "carriers": "on or beside the defect", "lowest_of_the_charges_tried_at_fermi_levels": "above 5.60 eV", "formation_energy_in_r2scan_ev": 12.45, "correction_included_in_hse06_ev": 0.36, "bonds_of_the_added_S": "O at 1.55, O at 1.70, O at 1.78 Å", "atoms_with_most_spin": [{"atom": "S108", "spin": 0.6}, {"atom": "O19", "spin": 0.17, "from_the_added_atom_angstrom": 1.8, "bonds": "Si at 1.60, S at 1.78 Å"}, {"atom": "O2", "spin": 0.1, "from_the_added_atom_angstrom": 1.7, "bonds": "Si at 1.59, S at 1.70 Å"}], "unpaired_electrons_tried_in_either_method": [1], "starts": {"HSE06": 1, "r²SCAN": 25}, "largest_force_ev_per_angstrom": 0.031, "relaxed_positions_of_atoms_that_moved_over_0.15_angstrom": {"O2": [2.45, 5.66, 9.3], "O5": [5.87, 7.62, 3.1], "O7": [0.46, 7.62, 5.44], "O8": [8.76, 6.21, 11.02], "O10": [2.05, 7.59, 0.36], "O11": [10.79, 7.31, 9.82], "O12": [8.62, 3.67, 3.35], "O15": [2.2, 3.63, 10.49], "O16": [2.89, 0.54, 0.86], "O17": [9.08, 1.45, 11.51], "O19": [2.21, 4.93, 0.49], "O20": [8.4, 8.26, 9.35], "O22": [0.67, 9.59, 1.27], "O23": [10.22, 9.97, 9.8], "O24": [11.17, 6.08, 7.35], "O25": [3.59, 11.52, 3.16], "O28": [10.25, 8.3, 2.6], "O29": [8.09, 3.67, 0.79], "O30": [3.08, 6.45, 2.44], "O31": [2.57, -0.26, 10.39], "O32": [2.86, 11.81, 7.7], "O33": [11.18, 4.82, 10.81], "O34": [10.66, 7.07, 0.29], "O36": [7.42, 8.35, 11.78], "O37": [3.05, 10.04, 0.12], "O38": [9.31, 5.79, 2.1], "O39": [6.6, 1.55, 11.94], "O42": [5.74, 10.18, 3.88], "O43": [2.97, 7.5, 4.78], "O44": [5.17, 11.55, 11.26], "O45": [9.33, 7.02, 5.77], "O46": [11.27, 11.79, 11.47], "O47": [2.3, 4.87, 4.49], "O49": [2.71, 4.41, 6.99], "O51": [7.53, 9.38, 2.23], "O52": [5.34, 0.22, 1.76], "O55": [11.45, 2.42, 11.34], "O56": [10.33, 11.06, 2.83], "O57": [11.52, 3.77, 8.63], "O58": [3.93, 10.7, 5.66], "O59": [6.72, 5.25, 2.29], "O62": [2.36, 7.07, 7.22], "O63": [10.55, 1.32, 1.56], "O64": [1.92, 9.5, 6.44], "O66": [1.42, 1.77, 9.19], "O67": [9.18, 4.92, 8.72], "O68": [4.66, 6.05, 7.86], "O69": [8.54, 1.07, 3.23], "O70": [7.36, 11.08, 0.17], "O71": [7.0, 7.01, 7.12], "Si74": [8.2, 4.61, 2.1], "Si76": [5.98, 0.14, 0.28], "Si77": [1.93, 6.28, 1.33], "Si78": [7.89, 2.5, 11.67], "Si80": [3.59, 11.42, 11.6], "Si82": [1.99, 12.29, 8.99], "Si84": [1.96, 7.96, 5.96], "Si85": [2.52, 10.99, 6.36], "Si86": [10.67, 7.39, 6.56], "Si87": [0.66, 3.14, 9.99], "Si88": [10.5, 6.85, 1.87], "Si89": [4.66, 11.24, 4.36], "Si90": [10.52, 4.7, 7.82], "Si93": [9.98, 8.53, 9.15], "Si94": [10.42, 6.2, 10.95], "Si95": [10.1, 0.64, 2.94], "Si99": [10.61, 1.24, 11.99], "Si100": [1.69, 9.14, 0.1], "Si101": [3.23, 6.1, 3.98], "S108": [2.81, 5.01, 10.83]}}], "notes_on_the_results": {"warnings": ["HSE06 often shares a hole between two O in silica, as at five of our six sites of Al there, where spin resonance finds it on one."]}}